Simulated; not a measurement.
{"formula": "CaNi2Pt3", "space_group": "P6/mmm", "property": "magnetic ground state among collinear orders", "method": {"name": "r²SCAN", "program": "dft", "known_error": "On metals of V to Ni other than oxides and halides in our tests, it told rightly whether a magnet has a net moment or is an antiferromagnet in 82 of 96, made strong magnets' net moments 14% too large on average, and gave moments to 13 of 22 that have no magnetic order. Its competing phases and elements may have used any of our builds. Put on one zero, their energies agreed within 0.13 meV per atom in nine of ten, but about one magnetic run in fifty ended in another state."}, "notes": ["The moments are spins alone, and a site's is that within a sphere whose radius is about 0.4 of its atom's shortest bond.", "The values with spin–orbit coupling rest on a further run, with no atom moved and the spins started along c. All the others leave it out.", "Plain r²SCAN's moments in the antiferromagnetic metals that we tested were about right where the measured ones are large, but 1 to 2 μB too high where those are about 2 μB or less. Plain r²SCAN also gives moments, small or large, to many metals that have no magnetic order."], "caution": "Some of these results are doubtful; see the notes after them.", "structure": {"cell": {"a": 5.318, "c": 4.015}, "sites": [["Ca", "1a", 0, 0, 0], ["Ni", "2c", "1/3", "2/3", 0], ["Pt", "3g", 0.5, 0, 0.5]], "relaxed_in": "r²SCAN", "starting_structure": "a calculated one from the Alexandria database"}, "values": {"magnetic_order": "antiferromagnetic", "kind_of_order_is_decided_in_this_method": true, "net_moment_μB_per_formula_unit": 0.0, "site_moments_μB": {"Ni": [0.5, -0.5]}, "with_spin_orbit": {"sizes_of_spin_moments_μB": {"Ni": 0.48}}, "without_it_on_the_same_k_points": {"sizes_of_spin_moments_μB": {"Ni": 0.55}}, "list_of_orders": [{"order": "the ground state's order (spins opposed in none of the Ni–Ni pairs at 3.06 Å and all at 4.01 Å)", "energy_meV_per_magnetic_atom": -8.8}, {"order": "spins opposed in all of the Ni–Ni pairs at 3.06 Å and none at 4.01 Å", "energy_meV_per_magnetic_atom": -7.2}, {"order": "spins opposed in 2/3 of the Ni–Ni pairs at 3.06 Å and all at 4.01 Å (0.2 μB on Ni)", "energy_meV_per_magnetic_atom": -0.6}, {"order": "no moments", "energy_meV_per_magnetic_atom": 0}]}, "ground_state": {"method": "r²SCAN", "program": "dft", "energy_above_hull_meV_per_atom": 63}, "notes_on_the_results": {"notes": ["By their coarse meshes of k-points, the list's energies can be several meV off.", "Spins are parallel out to 3.07 Å, and opposed in all of the Ni–Ni pairs at 4.02 Å and in all at 5.05 Å. The spins form alternating (001) layers, 4.0 Å apart. Only some starts reach its moments, and DFT often gives such a metal moments that the real one lacks, so this one's may not be real.", "This is the lowest state found from 11 collinear starts. The list's distances and energies, per Ni, are from rougher runs with fewer k-points, on the structure relaxed from parallel spins. With the two compared states relaxed and with the full k-points, this state lies 13.2 meV per Ni below the state without moments."]}}